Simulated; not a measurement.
{"formula": "KCl", "space_group": "Fm-3m", "property": "relaxed structure and ground state", "method": {"name": "PBEsol", "program": "dft", "in_general": "The crystal is relaxed with density functional theory in a plane-wave PAW code, using PBEsol, a GGA functional, with spin. DFT starts from a learned potential's guess (PET-MAD or PET-OMat) where that lies near the starting structure, and from the starting structure too where the guess goes far. A few collinear magnetic orders are tried wherever a moment survives, and the relaxation keeps the starting symmetry unless such an order lowers it. All this is at 0 K, for perfectly ordered crystals, without zero-point energy, spin–orbit coupling, a Hubbard U or long-range dispersion forces."}, "structure": {"cell": {"a": 6.243}, "sites": [["K", "4a", 0, 0, 0], ["Cl", "4b", 0.5, 0.5, 0.5]], "relaxed_in": "PBEsol", "starting_structure": "a measured one from the Crystallography Open Database", "before_relaxation": {"space_group": "Fm-3m", "cell": {"a": 6.288}, "sites": [["K", "4a", 0, 0, 0], ["Cl", "4b", 0.5, 0.5, 0.5]]}}, "values": {"volume_Å3_per_atom": 30.41, "density_g_per_cm3": 2.04, "formation_energy_eV_per_atom": -2.001, "band_gap_eV": 5.1, "least_direct_gap_eV": 5.1, "magnetic_order": "none"}, "measured": ["Measured at 298 K: a = 6.288 Å (Walker et al., American Mineralogist 89, 204, 2004; COD 9003112). The relaxed volume is 2.1% smaller."], "notes_on_the_results": {"notes": ["Relaxed KCl: space group Fm-3m, 2 atoms in the primitive cell, 30.41 Å³ per atom, 2.04 g/cm³", "Neighbours: K has 6 Cl at 3.12 Å [KCl₆ octahedron]. Cl has 6 K at 3.12 Å.", "Formation energy: −2.001 eV per atom, from bcc K (space group Im-3m) and Cl₂ molecules.", "Magnetism: no moments survive from a start with parallel spins.", "Band gap (PBEsol): 5.10 eV, direct, at Γ."]}, "run_times": {"this_calculation": ["PBEsol single point, 2 runs (2 atoms): 1 s (9×9×9 k-mesh) and 3 s (5×5×5 k-mesh, spin-polarised) on 4 vCPUs (Intel Xeon).", "PBEsol relaxation (2 atoms, 5×5×5 k-mesh, 4 steps): 3 s on 4 vCPUs (Intel Xeon).", "PBEsol single point with band energies, 2 runs (2 atoms, 5×5×5 k-mesh): 1 s (bands at 45 k-points) and 2 s (bands at 2 k-points) on 4 vCPUs (Intel Xeon).", "Together these used 40 vCPU-seconds."]}}